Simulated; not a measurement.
{"formula": "In5S4", "space_group": "Pa-3", "property": "electric field gradients and quadrupole couplings", "method": {"name": "r²SCAN+rVV10", "program": "dft", "known_error": "In our tests on 74 crystals, 83 quadrupole couplings of various elements lay typically 10% from the measured ones, and within 25% four times in five, though small ones can be far off."}, "notes": ["The gradients are for atoms at rest. Vzz is the tensor's principal value of largest size. A coupling is the size of eQVzz/h, for the isotope's tabulated quadrupole moment Q (Stone, IAEA, INDC(NDS)-0833, 2021). A site's number counts its element's sites in the structure's order.", "Spin–orbit coupling is left out, which can move the gradients at and beside In. In our tests it moved some heavy elements' by next to nothing, and Bi's in Bi₂Se₃ by over half."], "caution": "Some of these results are doubtful; see the notes after them.", "structure": {"cell": {"a": 12.439}, "sites": [["In", "8c", 0.0789, 0.0789, 0.0789], ["In", "8c", 0.2199, 0.2199, 0.2199], ["In", "24d", 0.0334, 0.5792, 0.728], ["S", "8c", 0.4224, 0.4224, 0.4224], ["S", "24d", 0.0854, 0.7284, 0.169]], "relaxed_in": "r²SCAN+rVV10", "starting_structure": "a calculated one from the Materials Project"}, "values": {"sites": {"In1": {"Vzz_1e21_V_per_m2": 20.2, "asymmetry": 0.0, "Vzz_axis": "along ⟨111⟩ (towards a neighbouring In)", "isotope": "115In", "quadrupole_coupling_size_MHz": 378, "highest_NQR_line_MHz": 63.0}, "In2": {"Vzz_1e21_V_per_m2": 3.78, "asymmetry": 0.0, "Vzz_axis": "along ⟨111⟩", "isotope": "115In", "quadrupole_coupling_size_MHz": 70.6, "highest_NQR_line_MHz": 11.8}, "In3": {"Vzz_1e21_V_per_m2": -15.5, "asymmetry": 0.15, "Vzz_axis": "at 40° to its shortest bond (to S)", "isotope": "115In", "quadrupole_coupling_size_MHz": 290, "highest_NQR_line_MHz": 48.3}, "S1": {"Vzz_1e21_V_per_m2": -4.93, "asymmetry": 0.0, "isotope": "33S", "quadrupole_coupling_size_MHz": 8.27, "highest_NQR_line_MHz": 4.14}, "S2": {"Vzz_1e21_V_per_m2": 5.87, "asymmetry": 0.88, "isotope": "33S", "quadrupole_coupling_size_MHz": 9.85, "highest_NQR_line_MHz": 5.52}}}, "ground_state": {"method": "r²SCAN+rVV10", "program": "dft", "energy_above_hull_meV_per_atom": 94, "magnetic_order": "none"}, "notes_on_the_results": {"notes": ["By Löwdin's projections, In1's p orbital along the axis of Vzz holds 0.60 electrons, and the two across it 0.80 each on average; In2's p orbital along the axis of Vzz holds 0.53 electrons, and the two across it 0.47 each on average; In3's p orbital along the axis of Vzz holds 0.65 electrons, and the two across it 0.45 each on average. These counts move charge from anions to cations, so they compare only between sites with like neighbours, and to about 0.03 electron. In our tests such counts followed large changes of a gradient, but not always those of about 10%.", "Where the asymmetry is near 1, Vzz's sign and axis say little.", "The remaining notes are on the crystal's structure and ground state.", "The crystal's relaxation moved far from the starting structure.", "In r²SCAN+rVV10, a gap as narrow as this crystal's is often half the real one, or less."]}, "run_times": {"this_property": ["r²SCAN+rVV10 single point with electric field gradients (72 atoms, 3×3×3 k-mesh): 40 s on 16 vCPUs (AMD EPYC).", "r²SCAN+rVV10 single point (72 atoms, 3×3×3 k-mesh): 54 s on 16 vCPUs (AMD EPYC).", "Together these used 25 vCPU-minutes."]}}